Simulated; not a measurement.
{"formula": "MnP2O6", "space_group": "C2/c", "property": "lattice thermal conductivity", "of": {"temperature_K": 600}, "method": {"name": "the phonons' Boltzmann equation with three-phonon, four-phonon and isotope scattering but none by spins, and wave-like tunnelling between branches, on forces from r²SCAN+U", "program": "The DFT code, phono3py 4.13 and FourPhonon 1.3, with our own scripts for the force constants", "known_error": "In our tests near 300 K, some in PBEsol, crystals that were too anharmonic for this method or had imaginary modes came out at 0.3 to 4 times the measured value."}, "notes": ["An element's sites are numbered in the order in which the structure lists them.", "Wavevectors q are in the reciprocal axes of the conventional cell.", "The remaining notes are on the crystal's structure and ground state.", "In our tests on oxides of divalent Mn or Ni, the gap in r²SCAN with a U was mostly too narrow, by up to 1.8 eV.", "r²SCAN+U can choose the wrong magnetic order, or give one to a crystal that really has none."], "caution": "Some of these results are doubtful; see the notes after them.", "values": {"conductivity_W_per_m_K": null}, "structure": {"cell": {"a": 12.113, "b": 8.47, "c": 10.245, "beta": 119.44}, "sites": [["Mn", "4c", 0.25, 0.25, 0], ["Mn", "4e", 0, 0.5442, 0.25], ["P", "8f", 0.0091, 0.2335, 0.4782], ["P", "8f", 0.1938, 0.0069, 0.6943], ["O", "8f", 0.0343, 0.372, 0.4104], ["O", "8f", 0.0455, 0.257, 0.9189], ["O", "8f", 0.0792, 0.1128, 0.1525], ["O", "8f", 0.1378, 0.1354, 0.563], ["O", "8f", 0.2045, 0.423, 0.8229], ["O", "8f", 0.2282, 0.0775, 0.8406]], "relaxed_in": "r²SCAN+U (U = 1.7 eV on Mn)", "starting_structure": "a measured one from the Crystallography Open Database"}, "ground_state": {"method": "r²SCAN+U", "program": "dft", "energy_above_hull_meV_per_atom": 0, "magnetic_order": "ferrimagnetic", "kind_of_order_is_decided_in_this_method": false}, "notes_on_the_results": {"notes": ["The conductivity isn't settled, since the calculation gives its phonons a mean width of 12.8% of their frequencies, which is too wide for the method, whose limit is 8%. That width may be the method's error, since the crystal has stiff bonds, with phonons up to 1362 cm⁻¹, and where such bonds swing, as in a molecular ion, this method can overstate four-phonon scattering. Without four-phonon scattering, whose calculated rates are unsure once they are so high, the mean width would be 5.0%. The fitted force constants give no imaginary phonon.", "The solution itself came to 1.00 W/(m K), as a mean over directions. That and the figures below may be far off, and count as no values. In our tests, crystals that were too anharmonic mostly came out at 0.4 to 0.9 times their measured conductivities, but CuI at 4 times. The force constants were fitted to the forces in 70 randomly displaced supercells, with Born charges found by perturbation theory with PBEsol+U, on the crystal as relaxed in that, with a U of 3.9 eV on Mn.", "By direction, the solution came to 0.91 W/(m K) along a, 1.05 along b and 0.97 along c, and its principal values are 0.89, 1.05 and 1.07. The lowest lies 18° from a.", "The forces are those of the ferrimagnetic state that was calculated, at 0 K. Its spins then have less symmetry than the crystal, so the fit averages the force constants over their domains, and misses the harmonic forces by 0.3%. Heat that the spins carry is left out, and so is their scattering of phonons. That scattering would lower the lattice's part, above all where the spins are disordered. In our test at 300 K, MnF₂, MnO and MnTe, and NiO and Fe₂O₃ with a U, came out at 0.7 to 1.4 times their measured conductivities, but Cr₂O₃ at 3.4 times.", "The heat capacity is 2.77 MJ/(m³ K). In displacements as large as classical thermal motion's, the cubic forces are 19% of the harmonic ones. The strongest bonds set that figure, which says little of a loosely held atom. Over all the modes, most of which carry little heat, the phonons' widths are on average 12.8% of their frequencies, and would be 5.0% without four-phonon scattering. Four-phonon collisions make 44% of the scattering of those that carry the heat.", "Half of the heat is carried by phonons below 144 cm⁻¹, and nine tenths below 1046, in a spectrum that reaches 1362 and whose widest gap runs from 1147 to 1261. Half is carried by free paths of over 0.47 nm, in modes that hold 6.6% of the heat capacity. Half is carried by phonons that are faster than 1.4 km/s, and half by those that live longer than 0.33 ps. These medians follow whichever modes still carry the heat, so more scattering can raise them.", "By frequency, in steps of 200 cm⁻¹ from zero, the shares of the heat are 64, 12, 8, 2, 0 and 9%, with 4% above 1200. By branch, counted from the lowest at each wavevector, the first 6 carry 6, 9, 4, 3, 2 and 3%, and the other 102 together 73%.", "These are the 8 modes with the largest shares of the heat on this mesh of 150 wavevectors, each with its number of equivalent wavevectors, its frequency, speed and lifetime, and their joint share: branch 2 at q = (1/3, 0, −1/5), ×2, 30 cm⁻¹, 3.0 km/s, 2.9 ps, 3.5%; branch 2 at q = (0, 0, 1/5), ×2, 30 cm⁻¹, 3.8 km/s, 1.8 ps, 2.6%; branch 3 at q = (1/3, 0, −1/5), ×2, 42 cm⁻¹, 4.2 km/s, 0.41 ps, 1.0%; branch 1 at q = (1/3, 1/5, 0), ×4, 39 cm⁻¹, 2.7 km/s, 0.64 ps, 0.9%; branch 3 at q = (0, 0, 1/5), ×2, 36 cm⁻¹, 4.0 km/s, 0.50 ps, 0.8%; branch 10 at q = (1, 1/5, −2/5), ×4, 104 cm⁻¹, 2.5 km/s, 0.67 ps, 0.6%; branch 2 at q = (1/3, 1/5, −2/5), ×4, 45 cm⁻¹, 3.2 km/s, 0.31 ps, 0.6%; branch 1 at q = (0, 0, 1/5), ×2, 23 cm⁻¹, 3.1 km/s, 0.50 ps, 0.5%. The modes nearest Γ also stand for the longer waves that the mesh misses, so their shares, and those of the lowest frequencies, depend on the mesh. The four-phonon rates are sampled at random, so the lifetime and share of a mode that is scattered mostly that way can be far off.", "It would be 39% higher without four-phonon scattering, the same with one isotope of each element, and the same by relaxation times. Tunnelling between modes gives 82% of it, or 0.82 W/(m K), which is left out of the shares of the heat above. In grains of 100 nm, whose walls scatter every phonon, it is 1.00 W/(m K), or 100% as much. Of the heat in those grains, tunnelling aside, half is carried below 145 cm⁻¹ and nine tenths below 1048, and the lowest three branches carry 18%. With the bulk crystal's tunnelling, the conductivity within such a grain is 0.90 W/(m K) along a, 1.05 along b and 0.97 along c. Tunnelling isn't calculated again for the mean values without four-phonon scattering, with one isotope of each element and in grains, but is held at 0.82 W/(m K).", "By the fitted force constants, the lowest optical mode at Γ is 50 cm⁻¹, with 95% of its kinetic energy on O (38% on O3 and 37% on O4); and the lowest mode of the waves that double the cell, at the zone-boundary point q = (1, 0, 0), is 26 cm⁻¹, with 81% of its kinetic energy on O (32% on O3 and 27% on O4) and 16% on Mn. Under 40 cm⁻¹ the fit can be off by tens of cm⁻¹, and can hide a weak instability.", "At 600 K its phonons are strongly damped. Heat then also shifts their frequencies, which is left out, and can change the value by a third or more. The widths and the four-phonon share may be too high, and the conductivity too low, since the crystal has stiff bonds, with phonons up to 1362 cm⁻¹, and where such bonds swing, as in a molecular ion, this method can overstate four-phonon scattering.", "A separate calculation of its harmonic spectrum, by frozen waves, found no imaginary mode at its own wavevectors.", "The remaining notes are on the crystal's structure and ground state.", "The magnetic order is undecided, since the lowest states are too close to rank with confidence.", "The gap depends on the order: in r²SCAN+U and on the same k-points, another state, with opposed spins and no net moment, has a gap that is 0.14 eV wider."]}, "run_times": {"this_property": ["Drawing of randomly displaced supercells: 7 s on 4 vCPUs (AMD EPYC).", "r²SCAN+U single point, 74 runs (spin-polarised): from 15 s (108 atoms, 2 k-points) to 96 s (180 atoms, 6 k-points) on 16 vCPUs (AMD EPYC), summing to 56 min.", "PBEsol+U single point, 2 runs (36 atoms, spin-polarised): 10 s (18 k-points) and 38 s (100 k-points) on 16 vCPUs (AMD EPYC).", "PBEsol+U relaxation (36 atoms, 18 k-points, spin-polarised, 7 steps): 19 s on 16 vCPUs (AMD EPYC).", "PBEsol+U single point with band energies, 2 runs (36 atoms, 100 k-points, spin-polarised): 40 s (bands at 29 k-points) and 67 s (bands at 107 k-points) on 16 vCPUs (AMD EPYC).", "PBEsol+U DFPT permittivity and Born charges with their ground state (36 atoms, 18 k-points, spin-polarised): 54 s on one H100 GPU.", "phono3py and FourPhonon, phonon Boltzmann transport with three-phonon scattering and randomly sampled four-phonon processes, after a fit of force constants to given forces (36 atoms, 150 three-phonon q-points): 15 min on 16 vCPUs (AMD EPYC).", "Together these used 20 vCPU-hours and 54 s of an H100."]}}